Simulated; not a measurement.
{"formula": "Ag3Al", "space_group": "Imm2", "property": "orbital make-up of the electronic states", "method": {"name": "r²SCAN, with Löwdin's projections of the states", "program": "our DFT code", "known_error": "In our tests on 61 crystals, our DFT code and VASP agreed within 0.05 eV on a centre and 1 point on a share nine times in ten, but another choice of orbitals often changes a share by 10 to 60% of itself, and typically moves a centre by 0.1 eV, or by 0.3 for an early metal's d and 0.7 for a metal's p."}, "notes": ["Our DFT code projects the states on free atoms' orbitals, made orthogonal by Löwdin's method, and our own script averages over energy, so counts and shares are approximate.", "A shell's centre is the mean energy of the middle 80% of its filled states, over all its element's atoms, and its marks are the means around their 10% and 90% points. Its count includes its share of the bonds, so a formally empty shell has one too.", "Energies are from the Fermi level, and states are counted down to −12 eV, or −17 for Al 3p. A shell may have gaps between its marks, so its centre is a mean and needn't be a level. Weight in a distant band can pull a mark far out, and the centre too.", "Densities of states are of both spins, and are converged to about 5%, except beside narrow peaks and in dips. Those at the Fermi level are averaged over about 0.1 eV, so beside a steep edge they take in its tail."], "caution": "Some of these results are doubtful; see the notes after them.", "structure": {"cell": {"a": 2.983, "b": 9.286, "c": 4.818}, "sites": [["Ag", "2a", 0, 0, 0], ["Ag", "4d", 0, 0.2389, 0.3881], ["Al", "2b", 0, 0.5, 0.0102]], "relaxed_in": "r²SCAN", "starting_structure": "a calculated one from the Alexandria database"}, "values": {"filled_shells": {"Ag 4d": {"electrons_per_atom": 9.8, "centre_eV": -5.25, "lower_mark_eV": -6.6, "upper_mark_eV": -3.9}, "Al 3p": {"electrons_per_atom": 2.7, "centre_eV": -3.58, "lower_mark_eV": -7.1, "upper_mark_eV": -0.6}}, "states_at_the_fermi_level_per_eV_per_atom": 0.26, "mean_states_per_eV_per_atom_in_ranges_from_the_fermi_level": {"−1.5 to 0 eV": 0.27, "−0.3 to 0 eV": 0.27, "0 to 0.3 eV": 0.25, "0 to 1.5 eV": 0.24}, "shares_at_the_fermi_level_percent": {"Al 3p": 42, "Ag 4d": 14, "the rest": 45}, "states_at_the_fermi_level_per_eV_per_atom_of_its_element": {"Ag 4d": 0.047, "Al 3p": 0.43}}, "ground_state": {"method": "r²SCAN", "program": "our DFT code", "energy_above_hull_meV_per_atom": 25, "magnetic_order": "none"}, "notes_on_the_results": {"notes": ["Within 1.5 eV of the Fermi level the density of states, per eV and atom and averaged over about 0.1 eV, is highest (0.30) at the lower end of that range. Within 1.5 eV of the Fermi level it is lowest (0.21) at the upper end of that range.", "The rest of the states lies in shells that aren't named, such as most elements' outer s, or in no orbital, as between the atoms. At the Fermi level it is so large that the named shells are a poor description. Most metals' empty p shells aren't projected on, so their neighbours' counts and shares take in part of that weight.", "The remaining notes are on the crystal's structure and ground state.", "The crystal lies 25 meV per atom above another structure of this formula, one from the Materials Project in space group R3."]}, "run_times": {"this_property": ["Our DFT code, r²SCAN single point with density of states (4 atoms, 12×12×12 k-mesh, 23×23×23 k-mesh for the density of states): 16 s on 16 vCPUs (AMD EPYC)."]}}